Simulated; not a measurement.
{"material": "amorphous Bi₆₅Ta₂₂W₁₃ oxide", "family": "optical oxide films and glasses", "design": {"base": "Bi", "second": "Ta", "second_percent": 22, "third": "W", "third_percent": 13, "fourth": null, "fourth_percent": 0}, "nominal_atomic_percent": {"Bi": 22.3, "O": 65.69, "Ta": 7.55, "W": 4.46}, "method": "One cell of this glass, which learned potentials quenched from the melt and DFT then relaxed. One cell's values scatter about the glass's. Springs kept the hot anions from pairing. So fast a quench leaves more disorder than a real glass has, and the composition may really crystallise or unmix. VASP then calculated the cells in r²SCAN+rVV10 at one k-point, without spin. A learned potential proposes how the ions follow a strain or a field, and directions in which it slides are pinned. That can leave one cell's modulus a fifth too high. The moduli are Voigt's averages, an upper bound. Neighbours are counted within 1.32 times the cation's usual distance to its three nearest anions, and their means are over the cations. The mean bond length averages each kind of bond's median. The formation energy is from the elements' crystals and molecules, with no correction. The electrons' responses are plain r²SCAN's. The spectrum is of independent electrons on a finer mesh, with the empty bands raised by HSE06's shift. Tauc's line is fitted where α is 30,000 to 200,000 per cm, and no gap is given where it ends well below the cells' lowest transitions. The index is at 633 nm, from ε∞ in a finite field, with that spectrum's dispersion.", "check_against_measurements": {"summary": "Against measurements on dense films and bulk glasses of oxides and oxynitrides, this method's mean error, and its root-mean-square error in a change, were: density 1% low and 5% (45 cases); Young's modulus 18% low and 21% (29 cases); index 1% high and 3% (34 cases); dielectric constant κ 3% low and 37% (76 cases); Tauc gap 13% low and 23% (31 cases, and 1 with no value). Over amorphous materials of all sorts, they were 1% high and 2% for 50 bond lengths, and 1% high and 13% for 53 coordination numbers. No formation energy or thermal conductivity was compared.", "properties": {"density": {"bar": "met", "least_change_taken_as_resolved": "12%"}, "Young's modulus": {"bar": "missed, with an error in a change of 21% (23% among films), against a bar of 11% and 64% for predicting no change", "least_change_taken_as_resolved": "26%"}, "refractive index": {"bar": "missed, with an error in a change of 4.1% among films, against a bar of 3.5% and 19% for predicting no change", "least_change_taken_as_resolved": "7%"}, "dielectric constant κ": {"bar": "missed, with an error in a change of 37% (45% among films), against a bar of 15% and 90% for predicting no change", "least_change_taken_as_resolved": "57%"}, "Tauc gap": {"bar": "missed, with an error in a change of 23%, against a bar of 9% and 39% for predicting no change", "least_change_taken_as_resolved": "26%"}, "mean bond length": {"bar": "missed, with an error in a change of 2.7% among films, against a bar of 2% and 22% for predicting no change", "least_change_taken_as_resolved": "4%"}, "mean coordination number": {"bar": "missed, with an error in a change of 13% (15% among films), against a bar of 10% and 69% for predicting no change", "least_change_taken_as_resolved": "17%"}}}, "atoms_in_the_cell": {"Bi": 22, "O": 65, "Ta": 8, "W": 4}, "density_g_per_cm3": 8.359, "youngs_modulus_gpa": 57.914, "mean_coordination": 5.735, "mean_bond_length_angstrom": 2.207, "formation_energy_ev_per_atom": -2.007, "bulk_modulus_gpa": 45.77, "shear_modulus_gpa": 22.463, "failures": [], "structure_from_the_learned_potential": {"cubic_cell_side_angstrom": 11.821, "positions_angstrom": {"Bi": [[8.566, 1.215, 9.11], [11.184, 4.306, 7.004], [8.085, 9.241, 7.692], [4.341, 1.574, 0.047], [3.03, 3.758, 6.147], [11.644, 2.325, 3.152], [5.176, 6.743, 0.669], [1.278, 7.341, 5.595], [8.875, 1.642, 0.868], [3.195, 9.871, 3.293], [0.99, 4.561, 10.832], [10.161, 10.013, 1.647], [4.017, 10.207, 6.429], [2.85, 10.29, 10.418], [5.791, 6.671, 6.069], [8.632, 6.062, 8.832], [0.46, 1.196, 7.885], [7.184, 10.061, 11.164], [7.048, 8.811, 3.658], [8.509, 6.33, 1.891], [8.673, 0.881, 4.805], [5.956, 3.425, 3.026]], "O": [[1.353, 1.025, 2.329], [6.651, 4.806, 9.543], [10.336, 11.639, 8.586], [1.335, 3.279, 7.364], [11.398, 8.083, 1.188], [6.612, 6.822, 2.831], [8.173, 11.42, 1.199], [1.499, 5.623, 0.8], [6.033, 9.622, 2.007], [3.378, 1.428, 7.209], [5.815, 11.656, 0.153], [0.192, 9.548, 9.637], [6.386, 1.731, 1.903], [4.584, 1.996, 4.555], [10.877, 5.801, 8.769], [2.674, 8.884, 5.364], [8.943, 5.667, 4.169], [10.75, 2.606, 8.175], [8.667, 8.539, 2.208], [7.625, 11.118, 9.382], [7.155, 6.577, 0.092], [1.936, 2.487, 4.434], [7.703, 7.22, 6.861], [2.369, 8.65, 0.166], [2.708, 0.059, 0.226], [9.997, 0.934, 3.162], [6.996, 8.413, 9.326], [4.371, 11.811, 2.572], [0.025, 9.575, 6.408], [7.5, 2.452, 11.032], [9.798, 8.178, 8.638], [4.975, 6.411, 8.057], [4.429, 3.774, 7.9], [11.752, 11.223, 0.329], [4.93, 9.655, 4.527], [7.679, 2.831, 4.175], [6.163, 1.363, 7.84], [0.569, 7.0, 10.668], [8.9, 4.657, 7.154], [4.873, 9.471, 10.544], [7.203, 11.569, 3.751], [9.653, 0.767, 10.884], [2.795, 4.98, 9.903], [11.308, 2.193, 0.958], [4.098, 0.491, 9.649], [2.729, 11.603, 4.458], [0.59, 0.614, 10.163], [5.667, 9.017, 7.217], [6.522, 4.74, 5.597], [9.998, 3.194, 5.282], [11.624, 0.543, 5.569], [7.42, 4.241, 1.507], [0.328, 10.089, 3.604], [2.705, 5.855, 5.807], [1.873, 7.571, 2.591], [9.579, 10.431, 4.901], [4.737, 2.935, 10.037], [5.189, 4.735, 11.677], [3.408, 9.062, 8.419], [1.049, 7.386, 7.726], [9.713, 9.849, 11.297], [4.677, 6.847, 10.358], [8.981, 4.891, 10.955], [1.943, 2.638, 11.515], [3.642, 2.46, 2.146]], "Ta": [[7.283, 4.327, 11.342], [4.644, 4.924, 9.568], [5.037, 8.253, 9.011], [11.652, 7.644, 9.068], [1.012, 1.092, 0.329], [6.214, 11.579, 2.089], [10.94, 10.985, 10.329], [8.415, 4.343, 5.287]], "W": [[4.593, 1.812, 8.459], [1.238, 7.466, 0.948], [3.186, 1.44, 3.601], [11.359, 10.628, 5.102]]}}, "structure_relaxed_by_dft": {"cubic_cell_side_angstrom": 11.582, "positions_angstrom": {"Bi": [[8.399, 1.231, 8.856], [10.95, 4.242, 6.939], [7.81, 9.142, 7.428], [4.186, 1.57, 0.065], [3.0, 3.637, 6.057], [11.314, 2.429, 3.316], [5.05, 6.676, 0.825], [1.288, 7.037, 5.067], [8.73, 1.644, 0.886], [3.12, 9.644, 3.07], [0.793, 4.449, 10.521], [9.951, 9.817, 1.703], [3.69, 10.046, 6.3], [2.691, 10.098, 10.251], [5.458, 6.547, 5.865], [8.316, 6.053, 8.638], [0.505, 1.153, 7.777], [7.069, 9.727, 10.937], [6.81, 8.668, 3.726], [8.395, 6.208, 1.892], [8.562, 0.778, 4.773], [5.767, 3.427, 3.027]], "O": [[1.279, 1.138, 2.322], [6.546, 4.798, 9.34], [10.153, 11.356, 8.324], [1.332, 3.316, 7.411], [11.086, 7.78, 1.237], [6.392, 6.585, 2.802], [8.034, 11.114, 1.179], [1.376, 5.367, 0.811], [5.76, 9.351, 1.992], [3.253, 1.361, 7.075], [5.729, 11.387, 0.148], [0.301, 9.32, 9.449], [6.303, 1.661, 1.975], [4.426, 1.978, 4.553], [10.726, 5.622, 8.656], [2.683, 8.564, 5.068], [8.773, 5.534, 4.135], [10.496, 2.548, 8.134], [8.438, 8.38, 2.305], [7.52, 10.784, 9.12], [7.007, 6.529, 0.12], [1.857, 2.586, 4.367], [7.453, 7.012, 6.68], [2.27, 8.482, 0.235], [2.611, 0.001, 0.342], [9.736, 0.928, 3.019], [6.872, 8.136, 9.094], [4.23, 0.067, 2.538], [0.852, 10.194, 6.408], [7.383, 2.422, 10.722], [9.666, 8.086, 8.341], [4.747, 6.242, 7.879], [4.502, 3.638, 7.714], [11.479, 10.983, 0.326], [4.804, 9.659, 4.451], [7.43, 2.662, 4.22], [6.092, 1.186, 7.601], [0.635, 6.806, 10.428], [8.624, 4.462, 7.084], [4.765, 9.245, 10.373], [7.187, 11.069, 3.693], [9.466, 0.703, 10.629], [2.655, 4.808, 9.595], [11.013, 2.249, 0.847], [4.018, 0.452, 9.492], [2.445, 11.366, 4.338], [0.638, 0.535, 9.909], [5.473, 8.912, 7.085], [6.241, 4.615, 5.381], [9.753, 3.035, 5.155], [11.506, 0.942, 5.04], [7.325, 4.116, 1.535], [0.541, 9.748, 3.448], [2.859, 5.743, 5.444], [1.873, 7.265, 2.583], [9.92, 10.273, 5.054], [4.715, 2.834, 9.849], [5.084, 4.627, 11.515], [3.2, 8.794, 8.262], [0.841, 7.266, 7.231], [9.518, 9.514, 11.078], [4.501, 6.684, 10.207], [8.857, 4.886, 10.854], [1.96, 2.539, 11.216], [3.561, 2.566, 2.139]], "Ta": [[7.157, 4.273, 11.139], [4.499, 4.817, 9.421], [4.847, 8.064, 8.847], [11.446, 7.492, 8.76], [0.924, 1.12, 0.371], [6.107, 11.321, 2.035], [10.671, 10.7, 10.09], [8.159, 4.224, 5.233]], "W": [[4.556, 1.724, 8.265], [1.164, 7.21, 0.922], [3.061, 1.452, 3.51], [0.079, 10.698, 4.911]]}}, "run_times": ["melt and quench on the learned potential PET-MAD-S 1.6, 6 runs (99 to 102 atoms): 8,668 to 11,839 s each on 4 vCPUs (AMD EPYC, Intel Xeon).", "r²SCAN+rVV10 relaxation in VASP, 6 runs (99 to 102 atoms): 453 to 3,920 s each on 16 vCPUs (AMD EPYC, Intel Xeon).", "r²SCAN response to a field in VASP, 3 runs (99 to 102 atoms): 3,486 to 6,169 s each on 16 vCPUs (AMD EPYC).", "a step, with no result, 3 runs: 3,950 to 4,639 s each on 16 vCPUs (AMD EPYC).", "r²SCAN+rVV10 force constants in VASP, 2 runs (99 to 102 atoms): 501 to 652 s each on 16 vCPUs (Intel Xeon).", "r²SCAN+rVV10 elastic constants in VASP, 5 runs (99 to 102 atoms): 816 to 1,311 s each on 16 vCPUs (AMD EPYC, Intel Xeon).", "HSE06 levels in VASP, 4 runs (99 to 102 atoms): 251 to 350 s each on 16 vCPUs (AMD EPYC, Intel Xeon).", "r²SCAN optical spectrum in VASP, 4 runs (99 to 102 atoms): 517 to 801 s each on 16 vCPUs (AMD EPYC, Intel Xeon).", "r²SCAN response to a field in VASP, with no result: 9,353 s on 16 vCPUs (AMD EPYC).", "r²SCAN+rVV10 elastic constants in VASP, with no result: 1,165 s on 16 vCPUs (Intel Xeon)."]}